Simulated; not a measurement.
{"property": "formation energy and charge levels of a defect in a 2D semiconductor or insulator", "host": "monolayer MoS₂ (2H) under 4% biaxial tension", "formula": "MoS2", "defect": "the atoms of OH on a site of S", "symbol": "OH_S", "series": ["Groups on a site of S, in monolayer MoS₂ under 4% biaxial tension, with what is put in changing", "OH_S in monolayer MoS₂, with the biaxial strain changing"], "method": "Plane-wave PAW DFT in our DFT code, on a free-standing monolayer that repeats only in its plane, with no symmetry and no vibrations. r²SCAN+rVV10 made 91 rough relaxations in a cell of 48 sites at one k-point, from different sites, remade bonds, random moves and net spins, and from the lowest neutral shapes among 120 relaxations in a learned potential. The search had no starts from the learned potential PET-MAD. In 3,051 other cases its starts gave a neutral form over 0.1 eV (4% of a typical gap) below the other first starts' in 1.0%, and such a form of another defect in 2.4%. That test covered only neutral states. r²SCAN+rVV10 relaxed the lowest few at each charge in the main cell of 108 sites at Γ, and HSE06, which has no dispersion here, relaxed the lowest few of those, and each charge's shape at the next. r²SCAN+rVV10 also tried HSE06's lowest. rev-vdW-DF2 relaxed only r²SCAN+rVV10's lowest, or failing that HSE06's. Each of these three functionals has its own lattice, which is strained and held. Forces were brought under 0.025 eV/Å. The charges from −2 to +2 were tried. The screened hybrid is a single point on HSE06's structure. It is r²SCAN with a share of exact exchange that follows the sheet's calculated screening, from 5% at short range to 100% at long range. Spin–orbit coupling is only in the values that name it, which are single points with any moment along the normal. Each listed charge's lowest state in the main cell was tested by our DFT code's search for lower electronic states. A charged cell is corrected to a lone defect by our own form of the dielectric-slab correction (after Komsa and others, Phys. Rev. X 4, 031044), with r²SCAN+rVV10's static polarisabilities and the far atoms' potentials.", "lab_check_and_known_error": "This kind missed its lab check for levels, sites and ionisation energies, and passed it for the type of doping. The levels were measured by tunnelling in Mo and W dichalcogenides on substrates, while these sheets are free, and are themselves uncertain by 0.1 to 0.35 eV. With spin–orbit shifts added, HSE06's one-electron levels missed 21 measured depths by 0.30 eV on average (14% of the gap, against a mark of 10%), mostly by being shallower, and ordered 87% of clearly different pairs rightly. Its charge transition levels missed 12 by 0.29 eV (15%), the screened hybrid's by 0.27 (14%), and both ordered only 55% rightly. HSE06 had the measured type of doping in 24 of 26 cases, and the site, shape or spin in 10 of 14, some of them measured on thicker crystals, and two hosts' ionisation energies missed by 3% on average. Before doubtful measurements were set aside those were 25 of 29, 10 of 15 and, for three hosts, 6%. No formation energy was checked against a measurement. In r²SCAN+rVV10, and mostly in Mo and W dichalcogenides, a cell about twice as large moved formation energies and levels by 0.02 eV on average (under 1% of the mean energy or gap), though a shallow carrier's can move by 0.2. In that functional VASP repeated 49 formation energies to 0.02 eV on average (0.7% of their mean size), and 99 levels to under 0.01 eV (0.3% of the gap). In 59 cases from across this kind, a search with three times the starts found an HSE06 state that was over 0.1 eV lower (4% of a typical gap) at 10 of 195 charges, by up to 0.85 eV, though at none in a Mo or W dichalcogenide.", "definitions": "A defect counts as named while its guests stay near their sites and no other atom leaves its own by most of a bond. Other defects of the same atoms, such as swaps, weren't searched in full. Charge transition levels are thermodynamic, between the lowest shapes and spins found at each charge, and include the weakly screened energy of charging a sheet in vacuum. Of the band gaps, only the screened hybrid's and G₀W₀'s have that energy too, so a level just beyond another method's edge (a negative depth) can be inside a free sheet's gap. The screened hybrid's depths can be a few tenths of an eV too large, as its gap is mostly wider than G₀W₀'s and lacks spin–orbit coupling. A substrate or a dielectric would narrow the gap, and make donors and acceptors shallower. A carrier spreads over the cell if its mean weight on the outer half of the atoms is over 60% of that on all. A charge that is only such a carrier isn't counted, and a method that doesn't hold a charge has no value for its levels. A defect that is positive at mid-gap acts as a donor, and one that is negative as an acceptor, while a neutral one may still be a deep trap. There two charges are given where a level lies within 0.1 eV, and a neutral defect's spread carrier counts as given up. The screening length is 2π times the in-plane polarisability. One-electron levels are Kohn–Sham eigenvalues above that method's valence band, aligned by the far atoms with no charge correction. They're among the ten bands on either side of the last filled one, less those that spread over the cell. Without spin or spin–orbit coupling each holds two electrons. HSE06's solid reservoirs have r²SCAN+rVV10's cells, which are scaled to its own minimum unless they hold layers, chains or molecules. In a limit that is rich in one of the host's elements, the monolayer sets the other's, and no further compound is considered. A method in which the monolayer is unstable against its elements has no such limits. Heights count from the bent sheet, and nearest atoms are in Å from the defect's middle, with z along the normal. Moments are Hirshfeld's. A small v is a vacancy.", "notes": ["At the charge +2, r²SCAN+rVV10 didn't hold a further hole at the defect.", "At the charge -1, HSE06 didn't hold a further electron at the defect.", "At the charge -2, r²SCAN+rVV10 didn't hold a further electron at the defect."], "host_values": {"lattice_constants_Å": {"HSE06": [3.276], "r²SCAN+rVV10": [3.299], "rev-vdW-DF2": [3.297]}, "bonds_in_HSE06_Å": {"Mo–S": [2.42]}, "band_gap_eV": {"HSE06": 1.29, "screened hybrid": 1.76, "r²SCAN+rVV10": 0.88, "rev-vdW-DF2": 0.9, "r²SCAN+rVV10 with spin–orbit coupling": 0.88}, "valence_band_from_the_vacuum_eV": {"HSE06": -6.16, "screened hybrid": -6.36, "r²SCAN+rVV10": -5.9, "rev-vdW-DF2": -5.94, "r²SCAN+rVV10 with spin–orbit coupling": -5.9}, "static_screening_length_in_r²SCAN+rVV10_Å": 46.4, "formation_energy_eV_per_formula_unit": {"HSE06": -2.77, "r²SCAN+rVV10": -2.63, "rev-vdW-DF2": -2.54}}, "formation_energy_when_neutral_eV": {"caution": "Some of these results are doubtful; see the notes after them.", "from O₂ gas, H₂ gas and α-S": {"HSE06": -0.28, "r²SCAN+rVV10": -0.58, "rev-vdW-DF2": -0.45}, "on the two limits": "They are lower bounds, since a guest's own compounds with the host's elements may form first, which can raise them by several eV.", "Mo-rich, with O from O₂ gas and H from H₂ gas": {"HSE06": -1.67, "r²SCAN+rVV10": -1.9, "rev-vdW-DF2": -1.72}, "S-rich, with O from O₂ gas and H from H₂ gas": {"HSE06": -0.28, "r²SCAN+rVV10": -0.58, "rev-vdW-DF2": -0.45}, "notes_on_the_results": {"caution": ["A carrier spreads over the cell, so this value depends on the cell's size. In r²SCAN+rVV10 it moves by +0.19 eV from Γ to the zone's boundary."]}}, "charge_with_the_Fermi_level_at_mid_gap": {"HSE06": "+1", "screened hybrid": "+1", "r²SCAN+rVV10": "+1", "rev-vdW-DF2": "+1"}, "charges_stable_within_the_gap": {"HSE06": [1, 0], "screened hybrid": [1, 0]}, "charge_transition_levels": [{"transition": "(+1/0)", "caution": "Some of these results are doubtful; see the notes after them.", "from_the_vacuum_eV": {"HSE06": -5.39, "screened hybrid": -5.34, "r²SCAN+rVV10": -5.45, "rev-vdW-DF2": -5.43, "r²SCAN+rVV10 with spin–orbit coupling": -5.45}, "above_the_valence_band_eV": {"HSE06": 0.76, "screened hybrid": 1.02, "r²SCAN+rVV10": 0.45, "rev-vdW-DF2": 0.5, "r²SCAN+rVV10 with spin–orbit coupling": 0.45}, "below_the_conduction_band_eV": {"HSE06": 0.52, "screened hybrid": 0.74, "r²SCAN+rVV10": 0.43, "rev-vdW-DF2": 0.4, "r²SCAN+rVV10 with spin–orbit coupling": 0.43}, "notes_on_the_results": {"caution": ["A carrier spreads over the cell, so this is a shallow, band-like level whose depth is mostly set by the cell's size, above all in the screened hybrid. In r²SCAN+rVV10 it moves by +0.19 eV from Γ to the zone's boundary."]}}], "agreement_of_the_methods": "HSE06, r²SCAN+rVV10 and rev-vdW-DF2 agree on the sign of the formation energy from the elements, and span 0.30 eV, or 52% of the largest. HSE06, screened hybrid, r²SCAN+rVV10 and rev-vdW-DF2 agree on its charge at mid-gap. From the vacuum, the 4 functionals' (+1/0) levels span 0.11 eV, or 9% of HSE06's gap.", "states": [{"charge": 1, "method": "HSE06", "net_spin_μB": 0, "structure": "One O lies 0.37 Å inwards from a site of S, with 1 H at 0.96 Å and 3 Mo at 2.20 Å. One H lies 0.60 Å outwards from a site of S, with 1 O at 0.96 Å.", "Bader_charges_e": ["O -1.23", "H +0.63"], "one_electron_levels_in_the_gap_eV": {"HSE06": [], "r²SCAN+rVV10 with spin–orbit coupling": []}, "charge_correction_eV": 0.73, "nearest_atoms": ["O 0.00 0.00 1.12", "H 0.00 0.00 2.09", "Mo 0.00 -1.87 -0.03", "Mo 1.63 0.94 -0.03", "Mo -1.62 0.94 -0.04", "S 0.00 0.00 -1.56", "S 1.62 -2.81 1.49", "S 1.62 2.81 1.49", "S -3.24 0.00 1.49", "S -1.62 -2.81 1.49", "S -1.62 2.81 1.49", "S 3.24 0.01 1.49"]}, {"charge": 0, "method": "HSE06", "net_spin_μB": 1, "structure": "One O lies 0.39 Å inwards from a site of S, with 1 H at 0.96 Å and 3 Mo at 2.21 Å. One H lies 0.58 Å outwards from a site of S, with 1 O at 0.96 Å.", "largest_moments_μB": ["Mo 0.25", "Mo 0.25", "Mo -0.14", "Mo -0.11", "Mo 0.09", "Mo 0.08", "Mo 0.08"], "Bader_charges_e": ["O -1.23", "H +0.62"], "electrons_spread_over_the_cell": 1, "one_electron_levels_in_the_gap_eV": {"HSE06": [], "r²SCAN+rVV10 with spin–orbit coupling": []}, "nearest_atoms": ["O 0.00 0.00 1.10", "H 0.00 0.00 2.06", "Mo -1.63 0.94 -0.04", "Mo 1.64 0.94 -0.05", "Mo 0.00 -1.89 -0.04", "S 0.00 0.00 -1.56", "S -1.62 2.80 1.49", "S -3.24 0.00 1.49", "S 1.63 -2.82 1.48", "S 3.25 0.00 1.48", "S 1.63 2.81 1.48", "S -1.62 -2.82 1.48"]}], "lowest_neutral_shapes_of_the_search": [{"method": "r²SCAN+rVV10, roughly, in the small cell", "above_the_lowest_eV": 0.0, "net_spin_μB": 1, "structure": "One O lies 0.39 Å inwards from a site of S, with 1 H at 0.97 Å and 3 Mo at 2.23 Å. One H lies 0.58 Å outwards from a site of S, with 1 O at 0.97 Å."}, {"method": "r²SCAN+rVV10, roughly, in the small cell", "above_the_lowest_eV": 0.86, "net_spin_μB": 1, "structure": "One O lies 0.49 Å inwards and 0.06 Å sideways from a site of S, with 3 Mo at 2.06, 2.08 and 2.10 Å. One H lies 1.24 Å beyond the sheet's outer plane of atoms, in line with a site of S along the normal, with 1 S at 1.36 Å."}, {"method": "r²SCAN+rVV10, roughly, in the small cell", "above_the_lowest_eV": 0.97, "net_spin_μB": 1, "structure": "One O lies 0.49 Å inwards from a site of S, with 3 Mo at 2.08 (×2) and 2.11 Å. One H lies 1.06 Å beyond the sheet's outer plane of atoms, leaning from its nearest atom, with 1 S at 1.37 Å. Of the host's atoms, these have drawn apart: Mo–S from 2.44 to 2.92 Å."}, {"method": "r²SCAN+rVV10, roughly, in the small cell", "above_the_lowest_eV": 1.1, "net_spin_μB": 1, "structure": "One O lies 0.49 Å inwards and 0.06 Å sideways from a site of S, with 3 Mo at 2.08 and 2.11 (×2) Å. One H lies 0.10 Å from the sheet's middle plane, in a hollow, with 3 Mo at 1.85 and 1.92 (×2) Å."}], "run_times": ["r²SCAN+rVV10 single point in our DFT code (48 atoms): 20 s on 4 vCPUs (AMD EPYC).", "r²SCAN+rVV10 rough relaxations of the search, up to eight in turn, in our DFT code, 17 runs (49 atoms): 66 to 1,874 s each on 4 vCPUs (AMD EPYC, AMD EPYC 9755, Intel Xeon).", "relaxations with a learned potential, and not DFT (49 atoms): 6 s on one shared H100.", "r²SCAN+rVV10 single point in our DFT code, 4 runs (108 to 109 atoms): 31 to 182 s each on 16 vCPUs (AMD EPYC, AMD EPYC 9755).", "r²SCAN+rVV10 relaxation in our DFT code, 8 runs (109 atoms): 118 to 513 s each on 16 vCPUs (AMD EPYC 9755).", "HSE06 single point in our DFT code (108 atoms): 15 s on one H200.", "HSE06 relaxation in our DFT code, 3 runs (109 atoms): 13 to 26 s each on one H100.", "HSE06 search for a lower electronic state in our DFT code, 2 runs (109 atoms): 54 to 65 s each on one H100.", "r²SCAN+rVV10 search for a lower electronic state in our DFT code, 2 runs (109 atoms): 647 to 785 s each on 16 vCPUs (AMD EPYC 9755).", "screened hybrid single point in our DFT code (108 atoms): 25 s on one H200.", "screened hybrid single point with a search for a lower electronic state in our DFT code, 2 runs (109 atoms): 44 to 145 s each on one H100.", "rev-vdW-DF2 single point in our DFT code (108 atoms): 54 s on 16 vCPUs (Intel Xeon).", "rev-vdW-DF2 relaxation with a search for a lower electronic state in our DFT code, 2 runs (109 atoms): 96 to 462 s each on 16 vCPUs (Intel Xeon 6975P-C, Intel Xeon Platinum 8488C).", "r²SCAN+rVV10 spin–orbit single point in our DFT code (108 atoms): 10 s on one H200.", "r²SCAN+rVV10 spin–orbit single point with a search for a lower electronic state in our DFT code, 2 runs (109 atoms): 19 to 66 s each on one H100."]}